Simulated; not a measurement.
{"series": "Permittivity and gap: rutile TiO₂, as a (hkl) film strained 25% of the way to the lattice of SnO₂", "what_changes": "the film's plane", "about": "These values are gathered from the members' own records, and the series may have further members that aren't given here. A pair of members is compared in the methods that have both. The methods disagree on it if two put it in opposite orders, each by more than any stated margin, and it's otherwise too close to tell if one is within that margin. Signs are counted likewise. A percentage is null where the mean size is within the margin. Agreement between methods doesn't show that they're right.", "quantities": [{"quantity": "1000 over the static permittivity normal to the film", "methods_and_checks": ["DFT in VASP at 0 K, in small ordered cells, from structures that the learned potential PET-MAD proposed. Each functional has its own relaxations. A ferroelectric cell's permittivity is that of one frozen domain. So a dopant or strain that makes it more polar can lower it here, and yet raise it at room temperature, by bringing the Curie point nearer. No such permittivity has a check against measurements. Of the checks against measurements that bear on such cells, r²SCAN+rVV10 passed 1 and missed 3, as the members' records say. Undoped rutile TiO₂ is much too soft here. Its permittivity in r²SCAN+rVV10 is about 270 along a and 440 along c, against a measured 90 and 167 at room temperature, and 115 and 251 at 4 K (Samara and Peercy). So it probably turns polar too readily with strain or dopants. In PBEsol even the stress-free crystal distorts, by its vibration at (½, ½, ¼), which the real one doesn't."], "members": [{"note": "Its own record lists a doubt.", "r²SCAN+rVV10": 2.3, "PBEsol": 1.9, "LDA": 2.0}, {"note": "By formal charges, its ions' shifts give a polarisation in µC/cm² of 14.2 in r²SCAN+rVV10, 24.5 in PBEsol and 10.5 in the LDA. Its own record lists a doubt.", "r²SCAN+rVV10": 3.9, "PBEsol": 6.6, "LDA": 4.4}, {"note": "Its own record lists a doubt.", "r²SCAN+rVV10": 3.0, "PBEsol": 2.4, "LDA": 2.2}, {"note": "By formal charges, its ions' shifts give a polarisation in µC/cm² of 0 in r²SCAN+rVV10, 21.9 in PBEsol and 7.9 in the LDA. Its own record lists a doubt.", "r²SCAN+rVV10": 4.9, "PBEsol": 8.2, "LDA": 7.1}, {"note": "Its own record lists a doubt.", "r²SCAN+rVV10": 3.4, "PBEsol": 2.8, "LDA": 2.6}]}, {"quantity": "1000 over the mean static permittivity", "methods_and_checks": ["DFT in VASP at 0 K, in small ordered cells, from structures that the learned potential PET-MAD proposed. Each functional has its own relaxations. A ferroelectric cell's permittivity is that of one frozen domain. So a dopant or strain that makes it more polar can lower it here, and yet raise it at room temperature, by bringing the Curie point nearer. No such permittivity has a check against measurements. Of the checks against measurements that bear on such cells, r²SCAN+rVV10 passed 1 and missed 3, as the members' records say. Undoped rutile TiO₂ is much too soft here. Its permittivity in r²SCAN+rVV10 is about 270 along a and 440 along c, against a measured 90 and 167 at room temperature, and 115 and 251 at 4 K (Samara and Peercy). So it probably turns polar too readily with strain or dopants. In PBEsol even the stress-free crystal distorts, by its vibration at (½, ½, ¼), which the real one doesn't."], "members": [{"note": "Its own record lists a doubt.", "r²SCAN+rVV10": 3.3, "PBEsol": 3.3, "LDA": 2.8}, {"note": "By formal charges, its ions' shifts give a polarisation in µC/cm² of 14.2 in r²SCAN+rVV10, 24.5 in PBEsol and 10.5 in the LDA. Its own record lists a doubt.", "r²SCAN+rVV10": 2.8, "PBEsol": 6.2, "LDA": 2.1}, {"note": "Its own record lists a doubt.", "r²SCAN+rVV10": 2.9, "PBEsol": 2.9, "LDA": 1.9}, {"note": "By formal charges, its ions' shifts give a polarisation in µC/cm² of 0 in r²SCAN+rVV10, 21.9 in PBEsol and 7.9 in the LDA. Its own record lists a doubt.", "r²SCAN+rVV10": 0.6, "PBEsol": 2.7, "LDA": 2.0}, {"note": "Its own record lists a doubt.", "r²SCAN+rVV10": 2.5, "PBEsol": 2.4, "LDA": 1.6}]}, {"quantity": "the permittivity between fields of ±1 MV/cm normal to the film", "methods_and_checks": ["DFT in VASP at 0 K, in small ordered cells, from structures that the learned potential PET-MAD proposed. Each functional has its own relaxations. Of the checks against measurements that bear on such cells, r²SCAN+rVV10 passed none and missed 1, as the members' records say."], "members": [{"note": "Its own record lists a doubt.", "r²SCAN+rVV10": 357.0, "PBEsol": 473.0, "LDA": 325.0}, {"note": "Its own record lists a doubt.", "r²SCAN+rVV10": 287.0, "PBEsol": 172.0, "LDA": 230.0}, {"note": "Its own record lists a doubt.", "r²SCAN+rVV10": 313.0, "PBEsol": 409.0, "LDA": 282.0}, {"note": "Its own record lists a doubt.", "r²SCAN+rVV10": 163.0, "PBEsol": 189.0, "LDA": 137.0}, {"note": "Its own record lists a doubt.", "r²SCAN+rVV10": 288.0, "PBEsol": 367.0, "LDA": 261.0}]}, {"quantity": "the gap, in eV", "methods_and_checks": ["DFT in VASP at 0 K, in small ordered cells, from structures that the learned potential PET-MAD proposed. Each functional has its own relaxations, but for the hybrids and any G₀W₀, which are on the r²SCAN+rVV10 structures. Of the checks against measurements that bear on such cells, HSE06 passed 1 and missed none, as the members' records say."], "members": [{"note": "Its own record lists a doubt.", "r²SCAN+rVV10": 2.23, "PBEsol": 1.91, "LDA": 1.85, "HSE06": 3.42, "dielectric-dependent hybrid": 3.04}, {"note": "Its own record lists a doubt.", "r²SCAN+rVV10": 2.24, "PBEsol": 1.97, "LDA": 1.83, "HSE06": 3.42, "dielectric-dependent hybrid": 3.02}, {"note": "Its own record lists a doubt.", "r²SCAN+rVV10": 2.23, "PBEsol": 1.91, "LDA": 1.84, "HSE06": 3.41, "dielectric-dependent hybrid": 3.04}, {"note": "Its own record lists a doubt.", "r²SCAN+rVV10": 2.21, "PBEsol": 1.97, "LDA": 1.86, "HSE06": 3.41, "dielectric-dependent hybrid": 3.03}, {"note": "Its own record lists a doubt.", "r²SCAN+rVV10": 2.22, "PBEsol": 1.9, "LDA": 1.84, "HSE06": 3.41, "dielectric-dependent hybrid": 3.03}]}]}